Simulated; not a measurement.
{"formula": "Cs4GeTe6", "space_group": "P2_1/c", "property": "orbital make-up of the electronic states", "method": {"name": "r²SCAN+rVV10, with Löwdin's projections of the states", "program": "our DFT code", "known_error": "In our tests on 61 crystals, our DFT code and VASP agreed within 0.05 eV on a centre and 1 point on a share nine times in ten, but another choice of orbitals often changes a share by 10 to 60% of itself, and typically moves a centre by 0.1 eV, or by 0.3 for an early metal's d and 0.7 for a metal's p."}, "notes": ["Our DFT code projects the states on free atoms' orbitals, made orthogonal by Löwdin's method, and our own script averages over energy, so counts and shares are approximate.", "A shell's centre is the mean energy of the middle 80% of its filled states, over all its element's atoms, and its marks are the means around their 10% and 90% points. Its count includes its share of the bonds, so a formally empty shell has one too.", "Energies are from the valence-band top, and states are counted down to −17 eV. A shell may have gaps between its marks, so its centre is a mean and needn't be a level. Weight in a distant band can pull a mark far out, and the centre too.", "The shares of the highest filled and the lowest empty state are means over any states that are degenerate with them. Those within 0.3 eV can differ, since a flatter band nearby can outweigh that state.", "The rest of the states lies in shells that aren't named, such as most elements' outer s, or in no orbital, as between the atoms. Most metals' empty p shells aren't projected on, so their neighbours' counts and shares take in part of that weight.", "The empty d shell of Cs isn't projected on, so the other atoms' shares take in part of that weight.", "These states are calculated without spin–orbit coupling, which would split Cs 5p and Te 5p.", "The remaining notes are on the crystal's structure and ground state.", "The gap in r²SCAN+rVV10 is typically 20 to 30% too narrow, by our tests."], "values": {"filled_shells": {"Cs 5p": {"electrons_per_atom": 6.0, "centre_eV": -8.54, "lower_mark_eV": -8.8, "upper_mark_eV": -8.3}, "Ge 4s": {"electrons_per_atom": 1.4, "centre_eV": -9.07, "lower_mark_eV": -12.4, "upper_mark_eV": -6.0}, "Ge 4p": {"electrons_per_atom": 2.5, "centre_eV": null, "lower_mark_eV": null, "upper_mark_eV": -1.7}, "Te 5s": {"electrons_per_atom": 1.8, "centre_eV": -10.3, "lower_mark_eV": -12.1, "upper_mark_eV": -6.8}, "Te 5p": {"electrons_per_atom": 4.6, "centre_eV": -1.65, "lower_mark_eV": -4.5, "upper_mark_eV": -0.3}}, "shares_within_0.3_eV_of_the_valence_band_top_percent": {"Te 5p": 93, "Ge 4p": 1, "Te 5s": 1, "the rest": 4}, "shares_within_0.3_eV_of_the_conduction_band_bottom_percent": {"Te 5p": 65, "Ge 4s": 19, "Te 5s": 4, "Ge 4p": 2, "the rest": 10}, "shares_of_the_highest_filled_state_percent": {"Te 5p": 94, "Ge 4p": 1, "Te 5s": 1, "the rest": 4}, "shares_of_the_lowest_empty_state_percent": {"Te 5p": 64, "Ge 4s": 19, "Te 5s": 5, "Ge 4p": 2, "the rest": 10}}, "structure": {"cell": {"a": 7.861, "b": 13.988, "c": 17.822, "beta": 103.4}, "sites": [["Cs", "4e", 0.0183, 0.182, 0.3698], ["Cs", "4e", 0.1861, 0.6032, 0.4966], ["Cs", "4e", 0.3476, 0.0552, 0.7992], ["Cs", "4e", 0.4096, 0.5832, 0.9046], ["Ge", "4e", 0.2597, 0.1495, 0.1527], ["Te", "4e", 0.0224, 0.2217, 0.6648], ["Te", "4e", 0.0824, 0.0682, 0.5737], ["Te", "4e", 0.1433, 0.5048, 0.699], ["Te", "4e", 0.3414, 0.1595, 0.0216], ["Te", "4e", 0.4402, 0.7065, 0.2608], ["Te", "4e", 0.4887, 0.7052, 0.1123]], "relaxed_in": "r²SCAN+rVV10", "starting_structure": "a calculated one from the Materials Project"}, "ground_state": {"method": "r²SCAN+rVV10", "program": "our DFT code", "energy_above_hull_meV_per_atom": 0, "magnetic_order": "none"}, "notes_on_the_results": {"notes": ["Part of Ge 4p lies far down, among the s bands, which pull its lower mark down to −10.7 eV, and can pull its centre too, which comes out at −4.49 eV, so neither is given as a value.", "The highest energy at which Cs 5p holds most of the states is −8.20 eV, and the next band begins 1.05 eV above that."]}, "run_times": {"this_property": ["Our DFT code, r²SCAN+rVV10 single point with density of states (44 atoms, 36 k-points, 128-point k-mesh for the density of states): 13 min on 16 vCPUs (Intel Xeon)."]}}